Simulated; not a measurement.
{"subject": "Segregation of Cu in place of Al to the coincidence interface of RuAl(110) with Ta-terminated WC-type TaN(0001)", "series": ["Guests in place of Al at the coincidence interface of RuAl(110) with Ta-terminated WC-type TaN(0001), in which the guest changes", "Cu in place of Al at the interfaces of RuAl (CsCl type), in which the other material or the faces that meet changes"], "method": "Plane-wave PAW r²SCAN, at a cutoff of 510 eV, with no spin–orbit coupling, zero-point energy or entropy. The periodic cell has 284 sites and one guest for every 1.51 nm² of the interface, 10.3 Å from its images. Its size is fixed, and its second interface, whose atoms are held, is 13.0 Å away across the RuAl. The learned potential PET-MAD proposed forms at the interface from 56 starts. r²SCAN relaxed 7 of those forms, mostly the likeliest to be lowest. The perfect crystal, in a cell of 128 sites, was searched likewise. Throughout, the perfect crystal included, the guest replaces one Al atom. It may prefer another sort of site, which isn't compared here. A guest beside a vacancy wasn't tried, and a large one may lie lower there. Nor was it tried on the sites of the TaN or inside that, where it may lie lower. Relaxations ran to 0.015 eV/Å, looser than the program's default, on 3 k-points with a Gaussian smearing of 0.25 eV. Each energy is a single point on 18 k-points, at a smearing of 0.15 eV, with a search for lower electronic states, extrapolated to no smearing. In those the program solves a few k-points and interpolates to the rest, which isn't its default, and the search's trials take a coarser mesh. The other cells' meshes are about as dense. The other methods are such single points on r²SCAN's lowest structures, scaled to their own volume of RuAl: PBEsol (480 eV, lengths × 0.9975) and RPBE (480 eV, lengths × 1.0131). Neighbours are an element's atoms up to 1.25 times as far as its nearest. A segregation energy is a form's energy less that of the guest's lowest form in the perfect crystal, so a negative one means that the interface binds it. Whether the guest would dissolve or precipitate isn't tested.", "known_errors": "In our tests on 6 cases at interfaces, twice the area moved the lowest segregation energy by 0.04 eV on average (8% of the mean size, and at most 0.11 eV), and the change in the work of separation by 0.07 eV on average (8% of the mean size, and at most 0.18 eV). Harder searches on other potentials found a form over 0.05 eV lower, in the bulk or at the interface, in none of 20 random cases, and on the faces in 4 of 20. None of those tests had a compound wire or SiO2. ", "lab_check": "Too few measurements could be compared to pass or fail our segregation energies at interfaces. Against the only one, a loosely measured enthalpy at Al's interface with Al₂O₃, r²SCAN bound the guest too weakly, by 57% of the measured size.", "clean_interface": {"method": "r²SCAN", "surface_cells_of_wire_and_partner": [6, 10], "angle_between_their_shortest_lattice_vectors_deg": 24.7, "wire_strain_percent": 0, "partner_principal_strains_percent": [1.6, -0.5], "wire_thickness_A": 13.0, "partner_thickness_A": 11.1, "wire_atoms_in_a_full_layer": 24, "wire_atoms_added_at_the_interface": 0, "wires_outer_layers": [{"atoms": 24, "spacing_from_the_partners_first_layer_A": 2.37}], "pairs_across_the_interface": {"Al-N": {"shortest_A": 3.94}, "Al-Ta": {"shortest_A": 2.65, "within_3.49_A": {"pairs_per_nm2": 17.2, "mean_A": 2.93}}, "Ru-N": {"shortest_A": 3.7}, "Ru-Ta": {"shortest_A": 2.45, "within_3.79_A": {"pairs_per_nm2": 31.8, "mean_A": 3.04}}}, "work_of_separation_J_m2": 5.07, "work_of_parting_one_layer_within_the_wire_J_m2": 4.23, "found_by": "learned potentials' searches over translations and the number of the wire's formula units, with the lowest forms relaxed in r²SCAN. The orientation and termination were chosen, and the interface was kept sharp."}, "in_the_perfect_crystal": [{"form": "in place of Al", "r²SCAN": {"site_without_the_guest": {"neighbours": "8 Ru at a mean 2.58 Å and 6 Al at a mean 2.98 Å", "Voronoi_volume_A3": 13.3}, "guest_to_neighbours_A": {"Ru": [2.56, 2.56, 2.56, 2.56, 2.56, 2.56, 2.56, 2.56], "Al": [2.99, 2.99, 2.99, 2.99, 2.99, 2.99]}, "guest_Voronoi_volume_A3": 13.0, "largest_move_of_the_host_A": 0.02, "guest_Bader_charge_e": 0.07, "guest_Hirshfeld_moment_muB": 0.0}, "PBEsol": {"guest_Hirshfeld_moment_muB": 0.0}, "RPBE": {"guest_Hirshfeld_moment_muB": 0.0}}], "at_the_interface": [{"form": "in place of Al, 1.2 Å from the plane", "such_places_per_nm2": 1.32, "r²SCAN": {"site_without_the_guest": {"neighbours": "6 Ru at a mean 2.59 Å, 3 Ta at a mean 2.96 Å and 4 Al at a mean 3.01 Å", "Voronoi_volume_A3": 14.6}, "guest_to_neighbours_A": {"Ru": [2.55, 2.56, 2.62, 2.63, 2.65, 2.71], "Ta": [2.64, 2.88, 2.91], "Al": [2.9, 2.94, 3.17, 3.28]}, "guest_Voronoi_volume_A3": 14.5, "largest_move_of_the_host_A": 0.05, "guest_Bader_charge_e": -0.17, "guest_Hirshfeld_moment_muB": 0.0, "segregation_energy_eV": -0.46}, "PBEsol": {"guest_Hirshfeld_moment_muB": 0.0}, "RPBE": {"guest_Hirshfeld_moment_muB": 0.0}}, {"form": "in place of Al, 1.3 Å from the plane (the roomiest site)", "such_places_per_nm2": 1.32, "r²SCAN": {"site_without_the_guest": {"neighbours": "6 Ru at a mean 2.59 Å, 4 Ta at a mean 3.21 Å and 4 Al at a mean 2.99 Å", "Voronoi_volume_A3": 14.7}, "guest_to_neighbours_A": {"Ru": [2.6, 2.61, 2.61, 2.61, 2.63, 2.67], "Ta": [2.7, 2.72], "Al": [2.93, 3.02, 3.13, 3.14]}, "guest_Voronoi_volume_A3": 14.6, "largest_move_of_the_host_A": 0.05, "guest_Bader_charge_e": -0.15, "guest_Hirshfeld_moment_muB": 0.0, "segregation_energy_eV": -0.44}}, {"form": "in place of Al, 1.3 Å from the plane", "such_places_per_nm2": 1.32, "r²SCAN": {"site_without_the_guest": {"neighbours": "6 Ru at a mean 2.58 Å, 3 Ta at a mean 3.07 Å and 4 Al at a mean 2.96 Å", "Voronoi_volume_A3": 14.5}, "guest_to_neighbours_A": {"Ru": [2.57, 2.57, 2.58, 2.59, 2.64, 2.68], "Ta": [2.68, 2.7], "Al": [2.8, 3.03, 3.1, 3.13]}, "guest_Voronoi_volume_A3": 14.4, "largest_move_of_the_host_A": 0.08, "guest_Bader_charge_e": -0.12, "guest_Hirshfeld_moment_muB": 0.0, "segregation_energy_eV": -0.37}}, {"form": "in place of Al, 1.5 Å from the plane", "such_places_per_nm2": 1.32, "r²SCAN": {"site_without_the_guest": {"neighbours": "6 Ru at a mean 2.54 Å, 1 Ta at a mean 2.66 Å and 4 Al at a mean 2.87 Å", "Voronoi_volume_A3": 13.8}, "guest_to_neighbours_A": {"Ta": [2.48], "Ru": [2.51, 2.51, 2.56, 2.58, 2.63, 2.67], "Al": [2.78, 2.92, 2.93, 2.97]}, "guest_Voronoi_volume_A3": 13.9, "largest_move_of_the_host_A": 0.11, "guest_Bader_charge_e": -0.17, "guest_Hirshfeld_moment_muB": 0.0, "segregation_energy_eV": -0.34}}, {"form": "in place of Al, 1.5 Å from the plane", "such_places_per_nm2": 1.32, "r²SCAN": {"site_without_the_guest": {"neighbours": "6 Ru at a mean 2.55 Å, 1 Ta at a mean 2.65 Å and 4 Al at a mean 2.87 Å", "Voronoi_volume_A3": 13.7}, "guest_to_neighbours_A": {"Ru": [2.47, 2.51, 2.55, 2.56, 2.66, 2.68], "Ta": [2.49], "Al": [2.85, 2.88, 2.89, 2.89]}, "guest_Voronoi_volume_A3": 13.7, "largest_move_of_the_host_A": 0.06, "guest_Bader_charge_e": -0.18, "guest_Hirshfeld_moment_muB": 0.0, "segregation_energy_eV": -0.32}}, {"form": "in place of Al, 1.2 Å from the plane", "such_places_per_nm2": 1.32, "r²SCAN": {"site_without_the_guest": {"neighbours": "6 Ru at a mean 2.58 Å, 3 Ta at a mean 2.98 Å and 4 Al at a mean 2.98 Å", "Voronoi_volume_A3": 14.4}, "guest_to_neighbours_A": {"Ru": [2.51, 2.53, 2.58, 2.62, 2.66, 2.71], "Ta": [2.64, 2.93, 2.94], "Al": [2.82, 2.94, 3.17, 3.22]}, "guest_Voronoi_volume_A3": 14.3, "largest_move_of_the_host_A": 0.05, "guest_Bader_charge_e": -0.13, "guest_Hirshfeld_moment_muB": 0.0, "segregation_energy_eV": -0.3}}, {"form": "in place of Al, 3.3 Å from the plane (the tightest site)", "such_places_per_nm2": 1.32, "r²SCAN": {"site_without_the_guest": {"neighbours": "8 Ru at a mean 2.62 Å and 6 Al at a mean 2.96 Å", "Voronoi_volume_A3": 13.5}, "guest_to_neighbours_A": {"Ru": [2.57, 2.57, 2.58, 2.58, 2.59, 2.6, 2.66, 2.68], "Al": [2.75, 2.93, 2.93, 2.95, 3.04, 3.13]}, "guest_Voronoi_volume_A3": 13.4, "largest_move_of_the_host_A": 0.04, "guest_Bader_charge_e": 0.03, "guest_Hirshfeld_moment_muB": 0.0, "segregation_energy_eV": -0.14}}], "lowest_form": {"segregation_energy_eV": {"r²SCAN": -0.46, "PBEsol": -0.46, "RPBE": -0.47}, "agreement": "The methods agree on the sign. In r²SCAN, PBEsol and RPBE the interface binds the guest. They span 0.01 eV, or 2% of the largest."}, "cohesion": {"method": "The cell is parted between its two materials by 13 Å of vacuum, with a dipole correction, and relaxed. The change in the work of separation is the guest's energy on the faces less that in its lowest form at the interface (Rice and Wang's measure), so a positive one strengthens it and a negative one embrittles it. This is ideal brittle parting, with no plasticity, and it matters only as far as the guest gathers there. r²SCAN relaxed 3 of the potential's forms on the faces. The two materials stay joined at the cell's second interface.", "lab_check": "This sort missed its lab check, of the sign of a guest's effect on adhesion. With the guest in the lowest form that counted on either face, r²SCAN (in some cases r²SCAN+rVV10) had the right sign in 12 of 13 cases where it lowers a measured adhesion, and in 6 of 11 where it raises one (3 of 11 before we found values on oxides' faces unsound, and stopped counting them). With the guest kept on the wire's face those were 9 of 13 and 9 of 11. Most of the measurements are loose, and a bare face can be far more reactive than a real one.", "doubts": ["Some of these results are doubtful; see the notes after them."], "with_the_guest_on_the_face_of_the_wire": {"form": "in place of Al, in the outermost plane of the face of RuAl", "r²SCAN": {"site_without_the_guest": {"neighbours": "6 Ru at a mean 2.57 Å and 4 Al at a mean 2.96 Å"}, "guest_to_neighbours_A": {"Ru": [2.55, 2.56, 2.57, 2.57, 2.58, 2.58], "Al": [2.93, 2.94, 3.02, 3.03]}, "largest_move_of_the_host_A": 0.06, "guest_Bader_charge_e": -0.01, "guest_Hirshfeld_moment_muB": 0.11, "change_in_work_function_eV": -0.01, "segregation_energy_eV": -0.26}, "PBEsol": {"guest_Hirshfeld_moment_muB": 0.0}, "RPBE": {"guest_Hirshfeld_moment_muB": 0.0}, "change_in_work_of_separation_eV_per_guest": {"r²SCAN": 0.2, "PBEsol": 0.29, "RPBE": 0.19}, "at_this_coverage": {"r²SCAN": {"J_m2": 0.02, "percent_of_the_clean_work": 0.4}}, "agreement": "The methods agree on the sign. In r²SCAN, PBEsol and RPBE it raises the work of separation of the interface. They span 0.10 eV, or 34% of the largest."}, "with_the_guest_on_the_face_of_the_other_material": {"form": "1.9 Å beyond the outermost plane of the face of TaN, with one Al site left empty on the other face", "r²SCAN": {"site_without_the_guest": {"neighbours": "6 Ru at a mean 2.57 Å and 4 Al at a mean 2.96 Å"}, "guest_to_neighbours_A": {"Ta": [2.59, 2.59, 2.59], "N": [3.37]}, "largest_move_of_the_host_A": 0.31, "guest_Bader_charge_e": -0.42, "guest_Hirshfeld_moment_muB": 0.07, "change_in_work_function_eV": -0.23, "segregation_energy_eV": 0.81}, "PBEsol": {"guest_Hirshfeld_moment_muB": 0.0}, "RPBE": {"guest_Hirshfeld_moment_muB": 0.0}, "change_in_work_of_separation_eV_per_guest": {"r²SCAN": 1.27, "PBEsol": 1.53, "RPBE": 1.01}, "at_this_coverage": {"r²SCAN": {"J_m2": 0.13, "percent_of_the_clean_work": 2.7}}, "agreement": "The methods agree on the sign. In r²SCAN, PBEsol and RPBE it raises the work of this parting, which isn't the easiest. They span 0.52 eV, or 34% of the largest."}, "notes_on_the_results": {"doubts": ["In r²SCAN, on the faces, the cell without the guest is magnetic, which may be an artefact.", "In r²SCAN, on the faces, the program questioned a state or an energy (lower_state_not_reached).", "In r²SCAN, on the faces, the final single point has forces of up to 0.54 eV/Å, so the form may lie somewhat lower.", "The clean RuAl parts more easily within itself, so this isn't where the joint would break, and its own atoms may also gain by staying on the other face."]}}, "structure": {"about": "The lowest form at the interface, relaxed in r²SCAN, in Å, from the guest outwards. The interface is normal to z.", "cell": [[5.965, 8.436, 0.0], [-11.931, 8.436, 0.0], [0.605, -0.431, 24.019]], "atoms": "Cu 0.00 0.00 0.00; Ru 1.33 2.18 -0.05; Ru 1.71 -1.90 0.10; Ru -1.67 -2.02 -0.03; Ru -1.32 0.16 -2.27; Ta -0.46 1.33 2.23; Ru -1.47 2.21 0.01; Ru 1.59 0.21 -2.19; Ta -0.77 -1.65 2.23; Al 0.13 -1.93 -2.17; Ta 1.82 -0.38 2.24; Al -2.90 0.16 -0.45; Al 3.16 0.23 -0.22; Al 0.07 2.30 -2.34; N 0.17 -0.25 3.73; Ta -3.19 0.03 2.18; Al 0.16 -3.98 -0.22; Ta 2.21 2.58 2.22; Al -2.91 -1.92 -2.32; Al 3.15 -1.85 -2.20; Al -2.85 2.26 -2.30; Ta 1.52 -3.44 2.23; Al 0.07 4.38 -0.45; Al 0.14 0.19 -4.41; Al 3.11 2.28 -2.22; N -2.20 1.44 3.68; N 0.49 2.70 3.68; Ta -2.87 2.95 2.21; N -2.49 -1.52 3.68; Ta -0.21 4.25 2.18; N 2.84 0.99 3.72; Ru -1.38 -4.02 -2.22; Ru 1.66 -3.98 -2.24; N 2.48 -1.99 3.71; Ru -4.47 -2.00 0.03; Ru -4.34 2.34 0.01; N -0.14 -3.23 3.72; Ru -1.35 -1.91 -4.37; Ru -4.39 0.19 -2.34; Ru 1.64 -1.89 -4.33; Ta -3.43 -2.89 2.25; Al 3.26 -3.86 -0.20; Ta 4.50 0.78 2.24; Ta 4.10 -2.17 2.24; Ru -1.36 2.29 -4.42; Ru 4.65 0.24 -2.24; Al -2.97 -4.22 -0.18; Ru 4.87 -1.79 -0.05; Ru -1.41 4.41 -2.35; Ru 1.63 4.37 -2.30; Ru 1.63 2.30 -4.38; Ru 4.70 2.31 0.08; Ta -1.16 -4.59 2.24; Al -2.83 4.42 -0.23; Al -2.83 0.19 -4.43; Ta -0.54 1.28 5.11; Al 3.11 0.22 -4.35; Ta -0.84 -1.68 5.12; Ta 1.83 -0.43 5.13; Al -5.81 0.20 -0.23; Al 0.14 -4.00 -4.36; Ta -3.22 0.02 5.09; N -1.93 4.37 3.67; Ta 2.15 2.54 5.12; N -4.91 0.15 3.67; Al 0.14 4.41 -4.44; Al 6.25 0.36 -0.20; Ta -5.62 1.70 2.21; Ru 1.89 -6.00 -0.05; N 3.15 3.96 3.74; Ta 1.52 -3.40 5.13; Ta -5.86 -1.27 2.21; N 5.17 -0.76 3.71; Al 0.17 -6.07 -2.20; Ru -4.34 -1.92 -4.41; Ru 4.62 -3.97 -2.30; Al -5.83 -1.95 -2.29; N 0.15 -0.28 6.56; Ru -4.27 4.42 -2.34; N 2.19 -4.98 3.71; Ta -2.93 2.97 5.09; Ru -4.33 2.30 -4.40; Ru 4.61 -1.88 -4.34; Al -2.84 -4.02 -4.41; Ta -0.24 4.24 5.08; N -4.62 3.08 3.67; Al -5.80 2.35 -2.28; Ru -1.34 0.20 -6.55; Ru -1.36 6.56 0.01; Al 3.13 -4.00 -4.40; Ru 1.64 0.22 -6.51; Al 0.14 -1.89 -6.46; Ru 4.62 2.33 -4.34; N 0.78 5.66 3.68; Ta 3.85 -5.17 2.24; Ta -2.63 5.92 2.21; Al 6.18 -1.88 -2.30; Ta 1.12 -6.39 2.24; Ta -3.52 -2.94 5.12; Ta 4.51 0.82 5.13; Al -2.84 4.41 -4.48; Al 0.14 2.31 -6.54; Ta 4.20 -2.14 5.13; N 5.46 2.23 3.71; Ta -1.15 -4.64 5.13; N -2.23 1.42 6.53; N 0.45 2.69 6.54; N 4.89 -3.69 3.68; N -2.53 -1.53 6.54; N 2.82 0.97 6.57; Ta 6.83 -0.95 2.24; Al 3.19 -6.10 -2.30; Al -5.77 4.46 -0.44; N 2.52 -1.99 6.57; N -0.16 -3.25 6.57; Al -5.82 0.19 -4.48; Al -2.84 -1.91 -6.53; Ta -5.34 4.61 2.18; Al 3.13 -1.89 -6.45; Al -2.84 2.30 -6.52; Al -2.82 6.57 -2.28; Al 6.11 0.22 -4.40; Al 3.13 2.33 -6.47; Ru -7.22 2.35 0.02; Ru -7.26 0.20 -2.34; Ru 1.63 -6.10 -4.34; Ru -1.34 -4.00 -6.51; Ta -5.62 1.69 5.10; Ru 1.64 -3.99 -6.48; Ru -4.23 6.56 0.02; Ru -4.32 0.18 -6.55; Ta -5.91 -1.25 5.10; Ru 7.60 0.24 -2.30; Ru 4.62 0.22 -6.48; Ru -1.35 6.52 -4.40; Ru -1.34 4.40 -6.56; Ru 1.64 4.41 -6.55; N -1.93 4.38 6.54; Ta -0.54 1.28 7.98; N -4.91 0.16 6.54; Ta 3.91 -5.08 5.12; Ta -0.85 -1.70 8.00; Ta 1.82 -0.45 8.01; Ta -2.64 5.90 5.10; Ta 1.22 -6.36 5.13; N 3.13 3.94 6.56; N -4.35 6.03 3.68; N -1.64 7.30 3.67; N -7.33 1.81 3.68; N 5.20 -0.73 6.57; N 2.22 -4.95 6.57; Al -5.81 4.44 -4.42; N -4.63 3.10 6.54; Ta -3.22 0.02 7.97; Ta -8.32 0.40 2.18; Ta 6.89 -0.87 5.12; Ta 2.13 2.52 8.00; N 0.75 5.64 6.53; Al 0.17 0.24 -8.68; Ta -5.34 4.62 5.09; N 7.87 0.53 3.68; Al -8.76 0.25 -0.44; Ru -7.29 2.32 -4.38; Ta 1.52 -3.40 8.01; N 5.50 2.23 6.57; Al 0.15 -6.11 -6.45; Ru 4.62 -4.01 -6.51; Ru 1.64 -1.87 -8.58; Ru -1.32 -1.88 -8.65; Al -5.82 -1.92 -6.52; Ru -4.31 6.54 -4.39; N 4.91 -3.67 6.56; Ta -2.92 2.98 7.97; Ru -4.35 4.41 -6.53; Al -5.83 2.30 -6.51; Ta -0.24 4.24 7.97; Al 6.10 -1.89 -6.43; Ru -1.37 2.30 -8.69; Ru 1.67 2.34 -8.65; Al 3.19 0.23 -8.58; Al -2.85 0.17 -8.70; Ta -3.53 -2.94 7.98; Ta 4.50 0.82 8.01; Ta 4.21 -2.13 8.03; Ta -1.16 -4.66 8.01; Al 3.12 -6.11 -6.43; N 0.10 -0.29 9.41; Al 0.21 -3.99 -8.58; Al -2.84 6.51 -6.51; N -2.21 1.45 9.36; Al 0.13 4.39 -8.70; Ta -8.32 0.41 5.09; N 0.45 2.69 9.39; Ru -7.33 0.19 -6.53; Al -8.80 0.22 -4.42; N -2.53 -1.53 9.39; N 2.78 0.93 9.42; Ru -4.36 -1.92 -8.68; N -4.33 6.04 6.55; Ta -5.61 1.70 8.00; Ru -4.34 2.26 -8.63; Ru 4.66 -1.90 -8.56; Al -2.81 -3.97 -8.68; N -1.64 7.32 6.54; N -0.20 -3.28 9.42; N 2.50 -2.00 9.45; N -7.31 1.82 6.55; Al 3.14 -3.98 -8.61; Ta -5.91 -1.24 7.97; Ru 7.60 0.21 -6.51; Ru 4.62 2.35 -8.58; Al -2.91 4.39 -8.61; Ta 3.92 -5.08 8.01; N 7.89 0.54 6.56; Ta -2.63 5.92 8.00; Ta 1.22 -6.35 8.03; Al -5.89 0.18 -8.60; N -1.89 4.39 9.41; Al 6.12 0.24 -8.61; N -4.88 0.17 9.41; Ta 6.90 -0.86 8.01; Ru 1.68 -6.12 -8.56; N 3.08 3.93 9.41; Ta -5.32 4.64 8.00; N 5.20 -0.73 9.44; Al 0.28 -1.75 -10.69; Ru -1.35 6.48 -8.63; N 2.21 -4.95 9.44; N -4.59 3.12 9.41; Al 0.17 2.32 -10.68; Ta -0.57 1.32 10.87; N 0.77 5.67 9.36; Ru 1.89 0.32 -10.83; Ta 1.72 -0.48 10.89; Ru -1.28 0.20 -10.98; Ta -0.87 -1.74 10.89; Al 3.16 -1.87 -10.45; N 5.49 2.21 9.45; Al -2.82 -1.90 -10.68; N 4.92 -3.68 9.44; Ta -3.15 0.07 10.86; Al -5.85 4.38 -8.63; Al -2.96 2.12 -10.74; Ta 2.11 2.48 10.89; Al 3.26 2.47 -10.69; Ta 1.46 -3.48 10.89; Ta -8.30 0.42 8.00; Ru -7.38 2.31 -8.58; Ru -1.10 -3.90 -10.83; Ta -2.84 3.02 10.84; Ru -4.40 6.53 -8.58; Ta -0.17 4.29 10.86; Ru 1.73 -3.98 -10.92; Ta 4.45 0.74 10.89; Ta -3.56 -2.90 10.87; Ru -1.63 4.30 -10.88; Ru -4.61 0.09 -10.88; Ru 4.71 0.24 -10.92; Ta 4.21 -2.14 10.94; Ta -1.27 -4.70 10.89; Ru 1.70 4.41 -10.98; N -1.61 7.34 9.41; Al 0.18 -6.08 -10.45; Al -5.91 2.26 -10.47; N 7.90 0.54 9.44; Al -8.83 0.16 -8.63; N 7.62 -2.39 9.43; Ta -5.82 -1.20 10.84; Ta -5.57 1.72 10.91; N 4.63 -6.60 9.43; Al -5.94 -2.10 -10.74; Al 6.10 -1.91 -10.69; Ru 4.60 -3.99 -10.92; Ru -4.46 4.34 -10.94; Ta 3.93 -5.06 10.90; Al -2.92 6.48 -10.47; Ta -2.59 5.94 10.91; Al 3.12 -6.13 -10.69; Ta 1.23 -6.36 10.94; Ta 6.91 -0.84 10.90; Ta -5.26 4.63 10.89; Ru -7.45 0.12 -10.94; Ru 7.58 0.23 -10.92; Ta -8.25 0.41 10.89"}, "run_times": ["relaxations with the learned potential PET-MAD, which propose the guest's sites, 3 runs (128 to 284 atoms): 74 to 319 s each on 16 vCPUs (AMD EPYC).", "r²SCAN relaxation, 2 runs (128 atoms): 104 to 128 s each on 8 vCPUs (AMD EPYC).", "r²SCAN single point, with a search for lower electronic states, in the DFT code, 3 runs (128 to 284 atoms): 37 to 447 s each on one H200.", "r²SCAN single point, with a search for lower electronic states, in the DFT code (128 atoms): 513 s on 16 vCPUs (Intel Xeon).", "PBEsol stresses of the perfect crystal, for its lattice, in the DFT code (2 atoms): 5 s on 16 vCPUs (AMD EPYC).", "PBEsol single point, with a search for lower electronic states, in the DFT code (128 atoms): 238 s on 16 vCPUs (AMD EPYC).", "PBEsol single point, with a search for lower electronic states, in the DFT code, 3 runs (128 to 284 atoms): 22 to 65 s each on one H200.", "RPBE stresses of the perfect crystal, for its lattice, in the DFT code (2 atoms): 5 s on 16 vCPUs (AMD EPYC).", "RPBE single point, with a search for lower electronic states, in the DFT code (128 atoms): 173 s on 16 vCPUs (AMD EPYC).", "RPBE single point, with a search for lower electronic states, in the DFT code, 4 runs (128 to 284 atoms): 24 to 104 s each on one H100.", "r²SCAN relaxation, 2 runs (284 atoms): 19 to 44 s each on one H200.", "r²SCAN relaxation, 8 runs (284 atoms): 761 to 1,468 s each on 16 vCPUs (AMD EPYC, AMD EPYC 9755, Intel Xeon).", "r²SCAN single point, with a search for lower electronic states, in the DFT code, 7 runs (284 atoms): 1,655 to 3,942 s each on 32 vCPUs (AMD EPYC, Intel Xeon).", "PBEsol single point, with a search for lower electronic states, in the DFT code, 3 runs (284 atoms): 49 to 73 s each on one H100.", "RPBE single point, with a search for lower electronic states, in the DFT code, 2 runs (284 atoms): 50 to 96 s each on one H200.", "r²SCAN relaxation, 4 runs (284 atoms): 32 to 80 s each on one H100.", "r²SCAN single point, with a search for lower electronic states, in the DFT code, 2 runs (284 atoms): 194 to 1,602 s each on one H100."]}